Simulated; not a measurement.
{"formula": "Ba5In2Sb6", "space_group": "Pbam", "property": "band gap", "method": {"name": "HSE06, without phonons or spin–orbit coupling, but for the values that name the coupling", "program": "dft"}, "notes": ["HSE06's band edges were sought on its k-mesh, at points where the ground state's bands lie at or near their edges, and where its own levels pointed to a narrower gap. So a place that symmetry doesn't fix is usually taken from those bands, and is only rough.", "The change that spin–orbit coupling makes to the gap is from HSE06 made self-consistent with it.", "In our tests on 16 gaps under 4 eV, HSE06 with the coupling was 0.2 eV narrower than measured on average, and it can be 1 eV narrower in an ionic crystal.", "Coordinates of k are in the reciprocal axes of the conventional cell."], "caution": "The crystal's structure or ground state is in some doubt; see the notes after the results.", "structure": {"cell": {"a": 13.413, "b": 15.351, "c": 4.8}, "sites": [["Ba", "2a", 0, 0, 0], ["Ba", "4g", 0.0872, 0.2517, 0], ["Ba", "4g", 0.1724, 0.5168, 0], ["In", "4h", 0.1733, 0.7108, 0.5], ["Sb", "4g", 0.1631, 0.8169, 0], ["Sb", "4h", 0.0141, 0.4075, 0.5], ["Sb", "4h", 0.1574, 0.0965, 0.5]], "relaxed_in": "r²SCAN+rVV10", "starting_structure": "a calculated one from the Materials Project"}, "values": {"band_gap_eV": 0.45, "gap_type": "direct", "valence_top_at": "near k = (0, 0.42, 0)", "conduction_bottom_at": "near k = (0, 0.42, 0)", "least_direct_gap_eV": 0.45, "band_gap_with_spin_orbit_eV": 0.37, "least_direct_gap_with_spin_orbit_eV": 0.37}, "ground_state": {"method": "r²SCAN+rVV10", "program": "dft", "energy_above_hull_meV_per_atom": 0, "band_gap_eV": 0.2, "band_gap_with_spin_orbit_eV": 0.14, "magnetic_order": "none"}, "notes_on_the_results": {"notes": ["The coupling changes the ground state's gap, and its direct gaps on average, by so little that the bands are taken not to be inverted by it.", "The remaining notes are on the crystal's structure and ground state.", "The ground state's band edges weren't searched for again with spin–orbit coupling, so its gap with that may be too wide."], "on_the_method": {"known_error": "In our tests on 27 semiconductors to which it gave under 1 eV, HSE06 missed the measured gap by 0.2 eV on average."}}, "run_times": {"this_property": ["HSE06 single point with band energies, 8 runs (26 atoms): from 50 s (10 k-points, bands at 6 k-points) to 94 s (10 k-points, bands at 10 k-points) on 32 vCPUs (AMD EPYC), summing to 9.7 min.", "HSE06+SOC single point with band energies, 3 runs (26 atoms, 10 k-points): from 18 min (bands at 2 k-points) to 93 min (bands at 10 k-points) on 8 vCPUs (Intel Xeon), summing to 2.5 h.", "Together these used 25 vCPU-hours."]}}